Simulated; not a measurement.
{"series": "Exchange of hydroxide, oxide or water for C₆H₆O₂, to give Si(IV) with 1 × catecholate, at a net charge of q", "what_changes": "the net charge q, by protons", "about": "These values are gathered from the members' own records, and the series may have further members that aren't given here. A pair of members is compared in the methods that have both. The methods disagree on it if two put it in opposite orders, each by more than any stated margin, and it's otherwise too close to tell if one is within that margin. Signs are counted likewise. A percentage is null where the mean size is within the margin. Agreement between methods doesn't show that they're right.", "quantities": [{"quantity": "log₁₀ K of exchange, with 12 outer waters", "methods_and_checks": ["Single points in def2-TZVPD and SMD water, with any CCSD(T) in a local approximation (DLPNO) and near its basis limit, on B3LYP-D4's structures and vibrations of the lowest forms that a learned potential proposed, at 25 °C. Any CCSD(T) has ωB97M-V's outer waters. All methods share their arrangements, which scatter by about 6 kJ/mol a solute, so small differences between members may be chance. We found too few measured constants of this sort to check it. As a rough guide, this is the check of our binding constants. Against 553 binding constants that were measured, or follow from measured constants, ωB97M-V's values with 12 outer waters were 2.5 powers of ten off on average (50% of their mean size), with a mean error of +1.8."], "members": [{"member": "q = 0", "note": "[Si(OH)₄] + C₆H₆O₂ ⇌ [Si(C₆H₅O₂)(OH)₃] + H₂O.", "ωB97M-V": -3.4, "PBE0-D3(BJ)": -3.7, "r²SCAN-D4": -4.3, "CCSD(T)": -3.4}, {"member": "q = −1", "note": "[SiO(OH)₃]⁻ + C₆H₆O₂ ⇌ [Si(C₆H₄O₂)(OH)₃]⁻ + H₂O.", "ωB97M-V": 1.0, "PBE0-D3(BJ)": -0.1, "r²SCAN-D4": -0.5, "CCSD(T)": 1.4}, {"member": "q = −2", "note": "[SiO₂(OH)₂]²⁻ + C₆H₆O₂ ⇌ [SiO(C₆H₄O₂)(OH)₂]²⁻ + H₂O.", "ωB97M-V": 0.9, "PBE0-D3(BJ)": 1.8, "r²SCAN-D4": 0.4, "CCSD(T)": 1.6}], "agreement": {"margin": 0.5, "all methods": {"on_each_member's_sign": {"agree": 1, "disagree": 0, "too_close_to_tell": 2}, "on_each_pair's_order": {"agree": 2, "disagree": 0, "too_close_to_tell": 1}}, "PBE0-D3(BJ) against ωB97M-V": {"on_each_member's_sign": {"agree": 2, "disagree": 0, "too_close_to_tell": 1}, "on_each_pair's_order": {"agree": 2, "disagree": 0, "too_close_to_tell": 1}, "mean_difference": -0.167, "mean_absolute_difference_as_percent_of_the_mean_size": 43.4, "mean_absolute_difference_in_changes_between_members_as_percent_of_their_mean_size": 45.5}, "r²SCAN-D4 against ωB97M-V": {"on_each_member's_sign": {"agree": 1, "disagree": 0, "too_close_to_tell": 2}, "on_each_pair's_order": {"agree": 2, "disagree": 0, "too_close_to_tell": 1}, "mean_difference": -0.967, "mean_absolute_difference_as_percent_of_the_mean_size": 54.7, "mean_absolute_difference_in_changes_between_members_as_percent_of_their_mean_size": 22.7}, "CCSD(T) against ωB97M-V": {"on_each_member's_sign": {"agree": 3, "disagree": 0}, "on_each_pair's_order": {"agree": 2, "disagree": 0, "too_close_to_tell": 1}, "mean_difference": 0.367, "mean_absolute_difference_as_percent_of_the_mean_size": 20.8, "mean_absolute_difference_in_changes_between_members_as_percent_of_their_mean_size": 15.9}}}, {"quantity": "log₁₀ K of exchange, with no outer waters", "methods_and_checks": ["Single points in def2-TZVPD and SMD water, with any CCSD(T) in a local approximation (DLPNO) and near its basis limit, on B3LYP-D4's structures and vibrations of the lowest forms that a learned potential proposed, at 25 °C. Each species' form was chosen by ωB97M-V, allowing for outer waters, and so needn't be its lowest without them, or in another method. We found too few measured constants of this sort to check it. As a rough guide, this is the check of our binding constants. Against 553 binding constants that were measured, or follow from measured constants, ωB97M-V's values with no outer waters were 9.3 powers of ten off on average (185% of their mean size), with a mean error of +9.3."], "members": [{"member": "q = 0", "note": "[Si(OH)₄] + C₆H₆O₂ ⇌ [Si(C₆H₅O₂)(OH)₃] + H₂O.", "ωB97M-V": -3.0, "PBE0-D3(BJ)": -3.5, "r²SCAN-D4": -3.5, "LC-ωPBE-D3(BJ)": -3.1, "CCSD(T)": -3.0}, {"member": "q = −1", "note": "[SiO(OH)₃]⁻ + C₆H₆O₂ ⇌ [Si(C₆H₄O₂)(OH)₃]⁻ + H₂O.", "ωB97M-V": 5.9, "PBE0-D3(BJ)": 6.0, "r²SCAN-D4": 6.2, "LC-ωPBE-D3(BJ)": 6.3, "CCSD(T)": 6.3}, {"member": "q = −2", "note": "[SiO₂(OH)₂]²⁻ + C₆H₆O₂ ⇌ [SiO(C₆H₄O₂)(OH)₂]²⁻ + H₂O.", "ωB97M-V": 7.7, "PBE0-D3(BJ)": 8.8, "r²SCAN-D4": 9.3, "LC-ωPBE-D3(BJ)": 7.9, "CCSD(T)": 8.4}], "agreement": {"margin": 0.5, "all methods": {"on_each_member's_sign": {"agree": 3, "disagree": 0}, "on_each_pair's_order": {"agree": 3, "disagree": 0}}, "PBE0-D3(BJ) against ωB97M-V": {"on_each_member's_sign": {"agree": 3, "disagree": 0}, "on_each_pair's_order": {"agree": 3, "disagree": 0}, "mean_difference": 0.233, "mean_absolute_difference_as_percent_of_the_mean_size": 10.2, "mean_absolute_difference_in_changes_between_members_as_percent_of_their_mean_size": 15.0}, "r²SCAN-D4 against ωB97M-V": {"on_each_member's_sign": {"agree": 3, "disagree": 0}, "on_each_pair's_order": {"agree": 3, "disagree": 0}, "mean_difference": 0.467, "mean_absolute_difference_as_percent_of_the_mean_size": 14.5, "mean_absolute_difference_in_changes_between_members_as_percent_of_their_mean_size": 19.6}, "LC-ωPBE-D3(BJ) against ωB97M-V": {"on_each_member's_sign": {"agree": 3, "disagree": 0}, "on_each_pair's_order": {"agree": 3, "disagree": 0}, "mean_difference": 0.167, "mean_absolute_difference_as_percent_of_the_mean_size": 4.2, "mean_absolute_difference_in_changes_between_members_as_percent_of_their_mean_size": 4.7}, "CCSD(T) against ωB97M-V": {"on_each_member's_sign": {"agree": 3, "disagree": 0}, "on_each_pair's_order": {"agree": 3, "disagree": 0}, "mean_difference": 0.367, "mean_absolute_difference_as_percent_of_the_mean_size": 6.6, "mean_absolute_difference_in_changes_between_members_as_percent_of_their_mean_size": 6.5}}}, {"quantity": "the product's shortest bond from the centre to that ligand, in Å", "methods_and_checks": ["B3LYP-D4 in C-PCM water, with no outer waters. Each species' form was chosen by ωB97M-V, allowing for outer waters, and so needn't be its lowest without them, or in another method."], "members": [{"member": "q = 0", "note": "In [Si(C₆H₅O₂)(OH)₃].", "B3LYP-D4": 1.644}, {"member": "q = −1", "note": "In [Si(C₆H₄O₂)(OH)₃]⁻.", "B3LYP-D4": 1.732}, {"member": "q = −2", "note": "In [SiO(C₆H₄O₂)(OH)₂]²⁻.", "B3LYP-D4": 1.691}]}]}